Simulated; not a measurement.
{"property": "hyperfine couplings of a paramagnetic defect, as ESR and ENDOR would see them", "host": "zinc-blende GaAs", "formula": "GaAs", "defect": "Si on a site of Ga next to a vacancy of Ga", "symbol": "Si_Ga–v_Ga", "charge": 0, "spin_S": "1", "method": "Every coupling is calculated by DFT, and not measured, in the plane-wave PAW program VASP 6.6.1 (a patched build), with the tensors as in Szász, Hornos, Marsman and Gali (Phys. Rev. B 88, 075202). Each is under its method's name: the screened hybrid HSE06; DD-PBE0, an unscreened hybrid with a share of 1/ε∞ = 0.086 of exact exchange (with ε∞ from r²SCAN in our DFT code); the meta-GGA r²SCAN; or the GGA PBEsol. With less exact exchange a trapped carrier tends to spread further. The cell has 216 sites, on r²SCAN's lattice from our DFT code, with one mean-value k-point, a cutoff of 280 eV and the PAW files As_GW, Ga_GW and Si_GW. The starting structure and the spin came from an earlier search over sites, shapes and spins, in r²SCAN and HSE06 in our DFT code. HSE06 relaxed it at that spin, aiming at forces under 0.05 eV/Å. Each method was then made self-consistent at that one structure and spin, from HSE06's orbitals. To show the one k-point's error, which is probably smaller in the hybrids, PBEsol was also run on a 2×2×2 Monkhorst–Pack mesh. It leaves out the frozen core's polarisation at As, Ga and Si. No quadrupole coupling is given for Ga, as the field gradient there depends too much on the PAW file or on spin–orbit coupling. No zero-field splitting is given, since this method can't give one for spins on heavier atoms or on separate anions. The calculation is scalar-relativistic, with no spin–orbit coupling, and so has no g shift and no orbital term. It has no vibrations either. Nuclear spins, moments and abundances are from EasySpin's table, after Stone (IAEA INDC(NDS)-0658 and 0650).", "lab_check": "For nuclei other than transition-metal guests' own, the method passed its check against 73 measured couplings of 45 centres: HSE06's median error in a coupling's size was 7%, with 65 within 30%. DD-PBE0's was 7%, r²SCAN's 10% and PBEsol's 19%. HSE06's median error in 16 measured quadrupole couplings' sizes was 8%, and 58 of 71 centres had the point group of their source's model. Signs weren't checked, and many of the measured values were read from abstracts or from others' tables. Another 8 measured centres have no finished calculation.", "known_error": "In tests in HSE06 on a few centres, the largest coupling of the atom with the most spin changed by up to 7% in a cell twice as large (5 centres, in SiC, AlN, Si₃N₄ and HfO₂), by up to 3% with a higher cutoff and finer grids (9 centres), and by under 1% when relaxed further (10). In the first two of those tests, weaker couplings changed by up to 11% and 6%. All of those were at the Γ point. For five more centres in smaller cells of InGaZnO₄, In₂O₃ and ZnO, three of them at a mean-value point, the higher cutoff and finer grids changed none by over 4%. In narrower gaps the spin reaches further, and the errors are larger: for Se⁺ in Si, in PBEsol, 512 sites on a mesh changed the nearest Si's coupling by about 20%, and a weaker one by over a factor of two. Each PAW file was tested on a few small radicals or free ions, against all-electron X2C in PySCF in the same functional, with the coupling's operator by our own code. Each isotope below has VASP's error in a for the worst test with s-like spin, and for the worst with pure p or d spin, whose a comes from polarisation alone, where there was such a test. Those errors are percentages of the all-electron HSE06 value, and a positive one lies on the side away from zero. With p or d spin, much of r²SCAN's and PBEsol's difference from HSE06 in a is this error in the core's treatment, so b and the atoms' spins compare the functionals more fairly. The field gradients weren't tested in that way. Quadrupole couplings of B, Zn, Ga, Ge and In may be somewhat off. Searching 61 defects again, with three times the random moves, found a lower state at 7 of their 183 stable charges (4%).", "definitions": "Couplings are for H = S·A·I, with the state's whole spin S, and include the sign of the isotope's magnetic moment. The isotropic part a is the contact term. The axial part b is half of the dipolar principal value of largest size, so an axial tensor has a + 2b along its axis and a − b across it. At g = 2, 28.0 MHz splits a line by 1 mT. Vzz is the electric field gradient's principal value of largest size, and η is |Vxx − Vyy|/|Vzz|. In the methods other than HSE06, b and Vzz are from the principal values whose axes lie nearest to HSE06's. An atom's spin is the net spin, in electrons, of all the space that is nearer to it than to any other atom, so a vacancy's is shared among its neighbours. The parts by angular momentum are those within its PAW sphere, which misses much of a diffuse orbital and can take in some of a neighbour's. Places are in Å from the defect's middle. They and the axes are in the Cartesian frame of the primitive cell below. A small v is a vacancy.", "notes": ["Another state, with Sz = 0, was relaxed too, and in HSE06 lies 0.00 eV below this one, which is too close to tell which is the ground state. That one has opposed spins, and so is a mixture of spin states, whose own energies usually lie further apart.", "In PBEsol on the mesh a level is partly filled, or a filled one lies above an empty one, so there the state isn't a gapped ground state at this spin."], "structure_in_HSE06": {"in_words": "One Si lies on a 4-fold site of Ga, with 4 As at 2.36 to 2.40 Å. A 4-fold site of Ga is empty, 3.96 Å from the Si.", "atoms_as_element_x_y_z_spin": ["Si -1.40 -0.03 1.40 0.01", "As 0.24 1.26 -2.67 0.10", "As 0.09 -1.17 -0.03 0.05", "As 2.77 1.40 -0.05 0.51", "As -2.82 -1.35 2.82 0.01", "As -0.07 1.40 2.80 0.00", "As -2.77 1.40 0.05 0.00", "As 2.80 -1.34 -2.83 0.56"]}, "spin_on_all_atoms_by_element": {"HSE06": {"As": 1.74, "Ga": 0.25, "Si": 0.01}, "DD-PBE0": {"As": 1.71, "Ga": 0.28, "Si": 0.01}, "r²SCAN": {"As": 1.74, "Ga": 0.25, "Si": 0.01}, "PBEsol": {"As": 1.67, "Ga": 0.32, "Si": 0.01}, "PBEsol on the mesh": {"As": 1.66, "Ga": 0.34, "Si": 0.01}}, "isotopes": {"²⁹Si": {"I": "1/2", "γ/2π_MHz/T": -8.465, "natural_abundance_percent": 4.6832, "tests_on_radicals": {"with s-like spin": {"all_electron_a_in_HSE06_MHz": -416, "VASP's_error_percent": {"HSE06": 1, "r²SCAN": -5, "PBEsol": 2}}, "with pure p spin": {"all_electron_a_in_HSE06_MHz": -145, "VASP's_error_percent": {"HSE06": 3, "r²SCAN": -15, "PBEsol": 8}}, "VASP's_error_in_b_in_HSE06_percent": -1}}, "⁷⁵As": {"I": "3/2", "γ/2π_MHz/T": 7.315, "Q_barn": 0.314, "natural_abundance_percent": 100.0, "tests_on_radicals": {"with s-like spin": {"all_electron_a_in_HSE06_MHz": 1127, "VASP's_error_percent": {"HSE06": 2, "r²SCAN": -3, "PBEsol": 3}}, "with pure p spin": {"all_electron_a_in_HSE06_MHz": -25.0, "VASP's_error_percent": {"HSE06": 43, "r²SCAN": 218, "PBEsol": -30}}, "VASP's_error_in_b_in_HSE06_percent": 1}}, "⁶⁹Ga": {"I": "3/2", "γ/2π_MHz/T": 10.248, "Q_barn": 0.171, "natural_abundance_percent": 60.108, "tests_on_radicals": {"with s-like spin": {"all_electron_a_in_HSE06_MHz": 1783, "VASP's_error_percent": {"HSE06": 1, "r²SCAN": -4, "PBEsol": 1}}, "with pure p spin": {"all_electron_a_in_HSE06_MHz": -310, "VASP's_error_percent": {"HSE06": 6, "r²SCAN": 39, "PBEsol": 2}}, "VASP's_error_in_b_in_HSE06_percent": 3}}}, "about_the_shells": "No symmetry was imposed on the runs. The approximate point group has those of the crystal's operations that keep the nearby atoms within 0.07 Å (0.2 Å in a flexible network, if its bonds match), and the main spins and their couplings within 15%, in HSE06 or on a mesh if one was run. Spins and tensors are averaged over it, since the supercell and its k-point often have less symmetry than the defect. Where they split like nuclei by more than that, the group found is too low. A shell is the nuclei of one element that lie about as far from the defect's middle and whose principal values match within about 5% of the largest, by symmetry or by chance. Its values are their mean, and its place, neighbours and axis are those of one of them. Only the defect's own atoms, those with the most spin and the most strongly coupled are given, and none that lies nearly as close to the defect's image in the next cell. The values are for one frozen structure, whose spin can be gathered on fewer atoms than ESR finds. A real centre that hops or tunnels between like distortions shows their average, and one on another of the host's sites may differ.", "approximate_point_group": "C1", "shells": [{"nucleus": "²⁹Si", "count": 1, "role": "the defect's own", "place_Å": "-1.40 -0.03 1.40", "from_the_nearest_atom_with_the_most_spin_Å": 6.11, "neighbours": "4 As at 2.36 to 2.40 Å", "spin_on_each_atom": {"HSE06": 0.007, "DD-PBE0": 0.01, "r²SCAN": 0.009, "PBEsol": 0.011, "PBEsol on the mesh": 0.005}, "spin_in_its_sphere_in_HSE06": {"p": 0.002, "d": 0.001}, "isotropic_a_MHz": {"HSE06": -0.98, "DD-PBE0": -0.96, "r²SCAN": -1.66, "PBEsol": -1.46, "PBEsol on the mesh": -0.03}, "axial_b_MHz": {"HSE06": -0.53, "DD-PBE0": -0.58, "r²SCAN": -0.57, "PBEsol": -0.56, "PBEsol on the mesh": -0.3}, "principal_values_in_HSE06_MHz": [-2.05, -0.52, -0.38], "axis_of_b_in_HSE06": "-0.62 0.47 0.63"}, {"nucleus": "⁷⁵As", "count": 1, "place_Å": "2.77 1.40 -0.05", "from_the_nearest_atom_with_the_most_spin_Å": 3.91, "neighbours": "3 Ga at 2.44 to 2.46 Å", "spin_on_each_atom": {"HSE06": 0.51, "DD-PBE0": 0.407, "r²SCAN": 0.437, "PBEsol": 0.321, "PBEsol on the mesh": 0.303}, "spin_in_its_sphere_in_HSE06": {"s": 0.02, "p": 0.254}, "isotropic_a_MHz": {"HSE06": 180, "DD-PBE0": 139, "r²SCAN": 162, "PBEsol": 125, "PBEsol on the mesh": 119}, "axial_b_MHz": {"HSE06": 83.2, "DD-PBE0": 65.5, "r²SCAN": 71.7, "PBEsol": 50.1, "PBEsol on the mesh": 46.5}, "principal_values_in_HSE06_MHz": [347, 99.1, 94.7], "axis_of_b_in_HSE06": "0.60 0.58 0.55", "quadrupole_coupling_eQVzz/h_MHz": {"HSE06": 95.2, "DD-PBE0": 55.5, "r²SCAN": 61.2, "PBEsol": 24.9, "PBEsol on the mesh": 21.9}, "η_in_HSE06": 0.09}, {"nucleus": "⁷⁵As", "count": 1, "role": "the one with the most spin in HSE06", "place_Å": "2.80 -1.34 -2.83", "neighbours": "3 Ga at 2.45 to 2.46 Å", "spin_on_each_atom": {"HSE06": 0.562, "DD-PBE0": 0.461, "r²SCAN": 0.497, "PBEsol": 0.362, "PBEsol on the mesh": 0.343}, "spin_in_its_sphere_in_HSE06": {"s": 0.018, "p": 0.277}, "isotropic_a_MHz": {"HSE06": 145, "DD-PBE0": 110, "r²SCAN": 134, "PBEsol": 100.0, "PBEsol on the mesh": 97.7}, "axial_b_MHz": {"HSE06": 90.7, "DD-PBE0": 73.8, "r²SCAN": 80.9, "PBEsol": 56.4, "PBEsol on the mesh": 52.7}, "principal_values_in_HSE06_MHz": [326, 56.5, 52.0], "axis_of_b_in_HSE06": "0.59 -0.57 -0.57", "quadrupole_coupling_eQVzz/h_MHz": {"HSE06": 109, "DD-PBE0": 70.2, "r²SCAN": 78.1, "PBEsol": 34.2, "PBEsol on the mesh": 32.7}, "η_in_HSE06": 0.11}, {"nucleus": "⁷⁵As", "count": 1, "caution": "Some of these results are doubtful; see the notes after them.", "place_Å": "0.24 1.26 -2.67", "from_the_nearest_atom_with_the_most_spin_Å": 3.66, "neighbours": "3 Ga at 2.43 to 2.46 Å", "spin_on_each_atom": {"HSE06": 0.099, "DD-PBE0": 0.081, "r²SCAN": 0.085, "PBEsol": 0.058, "PBEsol on the mesh": 0.135}, "spin_in_its_sphere_in_HSE06": {"s": 0.013, "p": 0.046, "d": 0.001}, "isotropic_a_MHz": {"HSE06": 149, "DD-PBE0": 98.8, "r²SCAN": 126, "PBEsol": 54.8, "PBEsol on the mesh": 140}, "axial_b_MHz": {"HSE06": 14.1, "DD-PBE0": 10.4, "r²SCAN": 11.6, "PBEsol": 6.08, "PBEsol on the mesh": 17.7}, "principal_values_in_HSE06_MHz": [177, 136, 134], "axis_of_b_in_HSE06": "0.77 -0.45 0.46", "quadrupole_coupling_eQVzz/h_MHz": {"HSE06": -33.2, "DD-PBE0": -37.3, "r²SCAN": -37.9, "PBEsol": -37.7, "PBEsol on the mesh": -17.2}, "η_in_HSE06": 0.32, "notes_on_the_results": {"caution": ["Between the one k-point and the mesh, PBEsol differs by over a third in this shell's largest hyperfine coupling and quadrupole coupling, so every method is rough there."]}}, {"nucleus": "⁷⁵As", "count": 1, "caution": "Some of these results are doubtful; see the notes after them.", "place_Å": "0.09 -1.17 -0.03", "from_the_nearest_atom_with_the_most_spin_Å": 3.9, "neighbours": "1 Si at 2.36 Å and 2 Ga at 2.46 to 2.48 Å", "spin_on_each_atom": {"HSE06": 0.054, "DD-PBE0": 0.066, "r²SCAN": 0.061, "PBEsol": 0.069, "PBEsol on the mesh": 0.046}, "spin_in_its_sphere_in_HSE06": {"s": 0.005, "p": 0.025, "d": 0.001}, "isotropic_a_MHz": {"HSE06": 57.4, "DD-PBE0": 59.0, "r²SCAN": 67.1, "PBEsol": 58.7, "PBEsol on the mesh": 25.1}, "axial_b_MHz": {"HSE06": 8.2, "DD-PBE0": 9.99, "r²SCAN": 9.41, "PBEsol": 10.1, "PBEsol on the mesh": 4.78}, "principal_values_in_HSE06_MHz": [73.8, 49.4, 48.9], "axis_of_b_in_HSE06": "0.71 0.65 -0.27", "quadrupole_coupling_eQVzz/h_MHz": {"HSE06": 75.4, "DD-PBE0": 68.3, "r²SCAN": 70.5, "PBEsol": 60.7, "PBEsol on the mesh": 64.4}, "η_in_HSE06": 0.97, "notes_on_the_results": {"caution": ["Between the one k-point and the mesh, PBEsol differs by over a third in this shell's largest hyperfine coupling, so every method is rough there."]}}, {"nucleus": "⁶⁹Ga", "count": 1, "place_Å": "-1.29 2.76 -1.47", "from_the_nearest_atom_with_the_most_spin_Å": 5.95, "neighbours": "4 As at 2.45 to 2.52 Å", "spin_on_each_atom": {"HSE06": 0.024, "DD-PBE0": 0.023, "r²SCAN": 0.024, "PBEsol": 0.019, "PBEsol on the mesh": 0.022}, "spin_in_its_sphere_in_HSE06": {"s": 0.005, "p": 0.015, "d": 0.002}, "isotropic_a_MHz": {"HSE06": 33.3, "DD-PBE0": 30.6, "r²SCAN": 32.6, "PBEsol": 27.1, "PBEsol on the mesh": 20.6}, "axial_b_MHz": {"HSE06": 3.45, "DD-PBE0": 3.32, "r²SCAN": 3.54, "PBEsol": 2.73, "PBEsol on the mesh": 2.87}, "principal_values_in_HSE06_MHz": [40.2, 30.1, 29.6], "axis_of_b_in_HSE06": "-0.52 0.52 0.68"}, {"nucleus": "⁷⁵As", "count": 1, "place_Å": "5.63 -4.20 -2.81", "from_the_nearest_atom_with_the_most_spin_Å": 4.02, "neighbours": "4 Ga at 2.45 to 2.48 Å", "spin_on_each_atom": {"HSE06": 0.046, "DD-PBE0": 0.045, "r²SCAN": 0.046, "PBEsol": 0.04, "PBEsol on the mesh": 0.041}, "spin_in_its_sphere_in_HSE06": {"s": 0.002, "p": 0.026}, "isotropic_a_MHz": {"HSE06": 15.1, "DD-PBE0": 11.0, "r²SCAN": 16.2, "PBEsol": 10.3, "PBEsol on the mesh": 10.1}, "axial_b_MHz": {"HSE06": 8.92, "DD-PBE0": 8.5, "r²SCAN": 8.95, "PBEsol": 7.24, "PBEsol on the mesh": 7.39}, "principal_values_in_HSE06_MHz": [32.9, 6.49, 5.84], "axis_of_b_in_HSE06": "0.64 -0.62 -0.45", "quadrupole_coupling_eQVzz/h_MHz": {"HSE06": 15.3, "DD-PBE0": 12.6, "r²SCAN": 13.1, "PBEsol": 9.44, "PBEsol on the mesh": 10.3}, "η_in_HSE06": 0.48}, {"nucleus": "⁶⁹Ga", "count": 1, "place_Å": "4.21 0.07 -4.25", "from_the_nearest_atom_with_the_most_spin_Å": 2.45, "neighbours": "4 As at 2.45 to 2.47 Å", "spin_on_each_atom": {"HSE06": 0.014, "DD-PBE0": 0.016, "r²SCAN": 0.012, "PBEsol": 0.017, "PBEsol on the mesh": 0.012}, "spin_in_its_sphere_in_HSE06": {"s": -0.004, "p": 0.004, "d": 0.009}, "isotropic_a_MHz": {"HSE06": -29.3, "DD-PBE0": -22.2, "r²SCAN": -23.0, "PBEsol": -13.3, "PBEsol on the mesh": -13.3}, "axial_b_MHz": {"HSE06": 2.34, "DD-PBE0": 2.35, "r²SCAN": 2.23, "PBEsol": 2.14, "PBEsol on the mesh": 1.28}, "principal_values_in_HSE06_MHz": [-32.5, -30.7, -24.6], "axis_of_b_in_HSE06": "0.64 0.45 -0.62"}], "agreement_between_methods": {"about": "Each is against HSE06. The overlap is 1 − Σ|s − s′|/Σ(|s| + |s′|) over all atoms, and is 1 where their spins are the same. The counts and the mean are over the shells above that have a principal value of 5 MHz or more in HSE06, and the mean is of the changes' sizes, in the principal value whose axis lies nearest to that of HSE06's largest.", "DD-PBE0": {"overlap_of_the_atoms'_spins": 0.88, "shells_with_the_same_sign_of_a": "7 of 7", "same_strongest_shell": true, "mean_change_in_the_largest_principal_value_percent": 18}, "r²SCAN": {"overlap_of_the_atoms'_spins": 0.92, "shells_with_the_same_sign_of_a": "7 of 7", "same_strongest_shell": true, "mean_change_in_the_largest_principal_value_percent": 11}, "PBEsol": {"overlap_of_the_atoms'_spins": 0.76, "shells_with_the_same_sign_of_a": "7 of 7", "same_strongest_shell": true, "mean_change_in_the_largest_principal_value_percent": 34}}, "host_crystal": {"space_group": "F-43m", "primitive_cell_Å": ["2.8340 -2.8341 0.0000", "-2.8340 0.0000 -2.8340", "2.8340 2.8341 0.0000"], "supercell_matrix": [[3, 6, 3], [3, 0, 3], [3, 0, -3]], "nearest_image_Å": 17}, "run_times": ["a rough start in PBEsol or PBEsol+U, an HSE06 relaxation, and the couplings in HSE06 and then in the three other methods, and in PBEsol on a mesh, in VASP (215 atoms): 4,370 s on 32 vCPUs (Intel Xeon).", "a rough start in PBEsol or PBEsol+U and an HSE06 relaxation of the other state, in VASP (215 atoms): 2,487 s on 32 vCPUs (AMD EPYC)."]}